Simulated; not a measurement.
{"material": "amorphous Hf₅₇Ti₂₄Al₁₁Si₈ oxide", "family": "amorphous high-κ oxides", "design": {"base": "Hf", "second": "Al", "second_percent": 11, "third": "Ti", "third_percent": 24, "fourth": "Si", "fourth_percent": 8, "nitrogen": 0}, "nominal_atomic_percent": {"Al": 3.74, "Hf": 19.35, "O": 66.04, "Si": 2.72, "Ti": 8.15}, "method": "One cell of this glass, which learned potentials quenched from the melt and DFT then relaxed. One cell's values scatter about the glass's. Springs kept the hot anions from pairing. So fast a quench leaves more disorder than a real glass has, and the composition may really crystallise or unmix. VASP then calculated the cells in r²SCAN+rVV10 at one k-point, without spin. A cell counts as relaxed if no force is over 0.15 eV/Å. A learned potential proposes how the ions follow a strain or a field, and directions in which it slides are pinned. That can leave one cell's modulus a fifth too high. The moduli are Voigt's averages, an upper bound. Neighbours are counted within 1.32 times the cation's usual distance to its three nearest anions, and their means are over the cations. The mean bond length averages each kind of bond's median. The formation energy is from the elements' crystals and molecules, whose runs had their own cutoff and k-meshes, with no correction. The electrons' responses are plain r²SCAN's. The spectrum is of independent electrons on a finer mesh, with the empty bands raised by HSE06's shift. Tauc's line is fitted where α is 30,000 to 200,000 per cm, and no gap is given where it ends well below the cells' lowest transitions. The index is at 633 nm, from ε∞ in a finite field, with that spectrum's dispersion.", "check_against_measurements": {"summary": "Against measurements on dense films and bulk glasses of oxides and oxynitrides, this method's mean error, and its root-mean-square error in a change, were: density 1% low and 5% (45 cases); Young's modulus 18% low and 21% (29 cases); index 1% high and 3% (34 cases); dielectric constant κ 3% low and 37% (76 cases); Tauc gap 13% low and 23% (31 cases, and 1 with no value). Over amorphous materials of all sorts, they were 1% high and 2% for 50 bond lengths, and 1% high and 13% for 53 coordination numbers. No formation energy or thermal conductivity was compared.", "properties": {"density": {"bar": "met", "least_change_taken_as_resolved": "12%"}, "Young's modulus": {"bar": "missed, with an error in a change of 21% (23% among films), against a bar of 11% and 64% for predicting no change", "least_change_taken_as_resolved": "26%"}, "refractive index": {"bar": "missed, with an error in a change of 4.1% among films, against a bar of 3.5% and 19% for predicting no change", "least_change_taken_as_resolved": "7%"}, "dielectric constant κ": {"bar": "missed, with an error in a change of 37% (45% among films), against a bar of 15% and 90% for predicting no change", "least_change_taken_as_resolved": "57%"}, "Tauc gap": {"bar": "missed, with an error in a change of 23%, against a bar of 9% and 39% for predicting no change", "least_change_taken_as_resolved": "26%"}, "mean bond length": {"bar": "missed, with an error in a change of 2.7% among films, against a bar of 2% and 22% for predicting no change", "least_change_taken_as_resolved": "4%"}, "mean coordination number": {"bar": "missed, with an error in a change of 13% (15% among films), against a bar of 10% and 69% for predicting no change", "least_change_taken_as_resolved": "17%"}}}, "atoms_in_the_cell": {"Al": 4, "Hf": 19, "O": 66, "Si": 3, "Ti": 8}, "density_g_per_cm3": 7.01, "mean_coordination": 5.853, "mean_bond_length_angstrom": 2.013, "formation_energy_ev_per_atom": -3.486, "static_dielectric_constant": 18.071, "refractive_index": 2.077, "tauc_gap_ev": 4.419, "electronic_dielectric_constant": 4.169, "hse06_gap_between_levels_at_gamma_ev": 4.306, "failures": ["It gave no elastic constants. They came out unstable, which this method's noise can cause."], "structure_from_the_learned_potential": {"cubic_cell_side_angstrom": 10.611, "positions_angstrom": {"Al": [[0.457, 0.939, 7.257], [8.364, 9.35, 10.418], [3.168, 8.782, 5.564], [8.071, 3.033, 2.788]], "Hf": [[7.459, 6.883, 1.285], [8.349, 7.911, 5.288], [4.692, 0.593, 6.295], [5.14, 3.787, 7.383], [10.19, 5.154, 4.994], [8.537, 3.014, 7.437], [7.656, 6.416, 8.427], [5.313, 8.202, 3.634], [10.098, 0.649, 2.182], [1.112, 3.628, 2.637], [6.688, 0.638, 8.982], [4.702, 2.262, 3.324], [1.22, 4.209, 7.763], [3.324, 5.924, 5.788], [0.31, 7.681, 2.736], [8.727, 3.797, 10.495], [1.365, 9.432, 10.388], [5.018, 10.083, 0.968], [6.855, 4.917, 4.801]], "O": [[7.289, 9.445, 4.167], [5.73, 1.828, 7.631], [3.81, 2.475, 6.062], [7.913, 2.279, 9.282], [3.991, 5.754, 0.227], [7.349, 3.394, 1.226], [2.516, 1.997, 9.389], [0.717, 5.558, 3.07], [9.835, 2.814, 1.808], [6.998, 5.407, 10.416], [3.446, 9.784, 10.161], [4.614, 3.292, 1.544], [3.829, 9.22, 2.479], [3.322, 4.928, 7.756], [8.39, 5.885, 5.912], [10.053, 9.731, 3.687], [6.674, 6.965, 4.472], [1.513, 2.375, 7.002], [10.097, 4.11, 6.78], [8.614, 4.674, 8.665], [1.705, 8.958, 4.52], [10.11, 8.673, 10.06], [9.404, 1.351, 7.023], [5.208, 1.182, 10.324], [3.313, 7.574, 6.856], [6.647, 9.904, 10.472], [8.339, 1.311, 3.378], [8.855, 10.282, 1.16], [4.903, 4.79, 5.471], [0.555, 3.276, 4.565], [9.888, 7.036, 8.333], [6.119, 1.106, 4.92], [5.359, 9.99, 7.93], [7.021, 3.546, 6.298], [6.381, 3.301, 3.602], [5.94, 0.567, 2.535], [0.617, 10.181, 8.387], [4.793, 9.38, 5.151], [2.936, 3.328, 3.678], [1.142, 9.649, 1.881], [1.412, 5.453, 9.379], [7.919, 8.131, 7.196], [1.447, 5.353, 6.014], [4.867, 3.639, 9.554], [3.396, 0.795, 4.344], [0.058, 3.053, 9.407], [9.069, 7.517, 2.22], [0.905, 0.561, 5.556], [3.043, 10.055, 6.883], [10.026, 9.167, 6.188], [1.892, 3.208, 0.813], [8.656, 4.387, 3.804], [1.109, 7.407, 0.862], [0.632, 0.86, 0.281], [9.652, 5.578, 0.369], [4.675, 7.518, 9.015], [2.144, 7.908, 9.179], [1.261, 1.393, 3.09], [6.056, 5.701, 2.214], [8.445, 10.106, 8.786], [10.14, 7.17, 4.621], [7.776, 7.688, 10.09], [6.131, 8.343, 1.757], [3.555, 1.025, 1.665], [6.069, 5.522, 7.761], [3.667, 7.203, 4.308]], "Si": [[1.183, 2.262, 10.289], [0.357, 9.763, 5.008], [7.024, 0.385, 3.78]], "Ti": [[3.811, 8.984, 8.414], [2.061, 2.175, 5.077], [9.697, 8.927, 8.081], [5.507, 4.75, 0.759], [2.582, 10.604, 2.791], [3.292, 6.321, 9.299], [0.144, 6.657, 10.04], [3.949, 2.455, 10.548]]}}, "structure_relaxed_by_dft": {"cubic_cell_side_angstrom": 10.596, "positions_angstrom": {"Al": [[0.517, 0.922, 7.251], [8.357, 9.345, 10.408], [3.172, 8.724, 5.524], [8.05, 3.068, 2.821]], "Hf": [[7.463, 6.872, 1.241], [8.324, 7.934, 5.29], [4.671, 0.552, 6.265], [5.12, 3.744, 7.37], [10.181, 5.177, 5.018], [8.571, 2.995, 7.458], [7.651, 6.402, 8.353], [5.306, 8.138, 3.599], [10.076, 0.664, 2.181], [1.099, 3.647, 2.634], [6.664, 0.624, 8.96], [4.704, 2.289, 3.375], [1.231, 4.206, 7.76], [3.331, 5.886, 5.778], [0.311, 7.682, 2.727], [8.701, 3.777, 10.494], [1.388, 9.423, 10.354], [5.02, 10.069, 0.963], [6.862, 4.916, 4.908]], "O": [[7.283, 9.433, 4.136], [5.662, 1.792, 7.627], [3.828, 2.462, 5.987], [7.884, 2.273, 9.282], [3.946, 5.735, 0.279], [7.32, 3.454, 1.259], [2.513, 2.002, 9.372], [0.716, 5.573, 3.076], [9.803, 2.838, 1.816], [6.933, 5.415, 10.371], [3.467, 9.749, 10.14], [4.618, 3.266, 1.56], [3.832, 9.21, 2.483], [3.311, 4.896, 7.744], [8.401, 5.916, 5.993], [10.035, 9.74, 3.68], [6.668, 6.948, 4.508], [1.531, 2.377, 6.977], [10.093, 4.119, 6.786], [8.601, 4.666, 8.673], [1.691, 8.914, 4.509], [10.103, 8.678, 10.047], [9.447, 1.337, 7.036], [5.22, 1.191, 10.32], [3.358, 7.544, 6.838], [6.633, 9.871, 10.431], [8.323, 1.335, 3.38], [8.824, 10.289, 1.162], [4.888, 4.735, 5.441], [0.54, 3.287, 4.562], [9.879, 7.041, 8.316], [6.102, 1.096, 4.908], [5.363, 9.937, 7.897], [7.031, 3.484, 6.338], [6.382, 3.339, 3.638], [5.925, 0.608, 2.516], [0.66, 10.159, 8.384], [4.787, 9.342, 5.105], [2.911, 3.338, 3.665], [1.138, 9.635, 1.871], [1.384, 5.447, 9.375], [7.898, 8.17, 7.201], [1.441, 5.371, 6.018], [4.851, 3.644, 9.54], [3.391, 0.792, 4.319], [0.051, 3.057, 9.399], [9.057, 7.543, 2.185], [0.924, 0.548, 5.542], [3.039, 9.998, 6.851], [10.015, 9.153, 6.184], [1.887, 3.208, 0.817], [8.641, 4.41, 3.854], [1.108, 7.395, 0.843], [0.631, 0.86, 0.286], [9.588, 5.579, 0.394], [4.68, 7.436, 8.996], [2.156, 7.884, 9.154], [1.251, 1.41, 3.092], [6.009, 5.759, 2.205], [8.452, 10.121, 8.782], [10.092, 7.182, 4.595], [7.79, 7.679, 10.041], [6.146, 8.351, 1.74], [3.516, 1.012, 1.627], [6.075, 5.511, 7.627], [3.646, 7.169, 4.291]], "Si": [[1.18, 2.261, 10.28], [0.357, 9.741, 4.999], [7.012, 0.39, 3.755]], "Ti": [[3.83, 8.914, 8.375], [2.038, 2.177, 5.043], [9.678, 8.926, 8.074], [5.51, 4.742, 0.791], [2.579, 10.59, 2.765], [3.279, 6.277, 9.328], [0.108, 6.648, 10.045], [3.949, 2.451, 10.545]]}}, "run_times": ["melt and quench on the learned potential PET-MAD-S 1.6 (with VASP's single points, to correct its pressure), 6 runs (100 to 101 atoms): 5,881 to 10,526 s each on 4 vCPUs (AMD EPYC).", "r²SCAN+rVV10 relaxation in VASP, 6 runs (100 to 101 atoms): 531 to 2,384 s each on 16 vCPUs (AMD EPYC).", "r²SCAN response to a field in VASP, 4 runs (100 atoms): 1,229 to 2,133 s each on 16 vCPUs (AMD EPYC, Intel Xeon).", "r²SCAN+rVV10 force constants in VASP, 4 runs (100 atoms): 871 to 1,714 s each on 16 vCPUs (AMD EPYC, Intel Xeon).", "r²SCAN+rVV10 elastic constants in VASP, 5 runs (100 to 101 atoms): 1,457 to 6,077 s each on 16 vCPUs (AMD EPYC, Intel Xeon).", "HSE06 levels in VASP, 4 runs (100 atoms): 189 to 245 s each on 16 vCPUs (AMD EPYC).", "r²SCAN optical spectrum in VASP, 4 runs (100 atoms): 606 to 1,026 s each on 16 vCPUs (AMD EPYC).", "r²SCAN+rVV10 elastic constants in VASP, with no result: 1,187 s on 16 vCPUs (Intel Xeon)."]}